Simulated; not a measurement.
{"material": "amorphous Hf₅₂Al₃₃Si₁₅ oxide", "family": "amorphous high-κ oxides", "design": {"base": "Hf", "second": "Si", "second_percent": 15, "third": "Al", "third_percent": 33, "fourth": null, "fourth_percent": 0, "nitrogen": 0}, "nominal_atomic_percent": {"Al": 11.64, "Hf": 18.34, "O": 64.73, "Si": 5.29}, "method": "One cell of this glass, which learned potentials quenched from the melt and DFT then relaxed. One cell's values scatter about the glass's. Springs kept the hot anions from pairing. So fast a quench leaves more disorder than a real glass has, and the composition may really crystallise or unmix. VASP then calculated the cells in r²SCAN+rVV10 at one k-point, without spin. A cell counts as relaxed if no force is over 0.15 eV/Å. A learned potential proposes how the ions follow a strain or a field, and directions in which it slides are pinned. That can leave one cell's modulus a fifth too high. The moduli are Voigt's averages, an upper bound. Neighbours are counted within 1.32 times the cation's usual distance to its three nearest anions, and their means are over the cations. The mean bond length averages each kind of bond's median. The formation energy is from the elements' crystals and molecules, whose runs had their own cutoff and k-meshes, with no correction. The electrons' responses are plain r²SCAN's. The spectrum is of independent electrons on a finer mesh, with the empty bands raised by HSE06's shift. Tauc's line is fitted where α is 30,000 to 200,000 per cm, and no gap is given where it ends well below the cells' lowest transitions. The index is at 633 nm, from ε∞ in a finite field, with that spectrum's dispersion.", "check_against_measurements": {"summary": "Against measurements on dense films and bulk glasses of oxides and oxynitrides, this method's mean error, and its root-mean-square error in a change, were: density 1% low and 5% (45 cases); Young's modulus 18% low and 21% (29 cases); index 1% high and 3% (34 cases); dielectric constant κ 3% low and 37% (76 cases); Tauc gap 13% low and 23% (31 cases, and 1 with no value). Over amorphous materials of all sorts, they were 1% high and 2% for 50 bond lengths, and 1% high and 13% for 53 coordination numbers. No formation energy or thermal conductivity was compared.", "properties": {"density": {"bar": "met", "least_change_taken_as_resolved": "12%"}, "Young's modulus": {"bar": "missed, with an error in a change of 21% (23% among films), against a bar of 11% and 64% for predicting no change", "least_change_taken_as_resolved": "26%"}, "refractive index": {"bar": "missed, with an error in a change of 4.1% among films, against a bar of 3.5% and 19% for predicting no change", "least_change_taken_as_resolved": "7%"}, "dielectric constant κ": {"bar": "missed, with an error in a change of 37% (45% among films), against a bar of 15% and 90% for predicting no change", "least_change_taken_as_resolved": "57%"}, "Tauc gap": {"bar": "missed, with an error in a change of 23%, against a bar of 9% and 39% for predicting no change", "least_change_taken_as_resolved": "26%"}, "mean bond length": {"bar": "missed, with an error in a change of 2.7% among films, against a bar of 2% and 22% for predicting no change", "least_change_taken_as_resolved": "4%"}, "mean coordination number": {"bar": "missed, with an error in a change of 13% (15% among films), against a bar of 10% and 69% for predicting no change", "least_change_taken_as_resolved": "17%"}}}, "atoms_in_the_cell": {"Al": 12, "Hf": 19, "O": 66, "Si": 5}, "density_g_per_cm3": 6.808, "youngs_modulus_gpa": 137.09, "mean_coordination": 5.417, "mean_bond_length_angstrom": 1.98, "formation_energy_ev_per_atom": -3.44, "static_dielectric_constant": 14.468, "refractive_index": 1.908, "tauc_gap_ev": 5.673, "bulk_modulus_gpa": 129.046, "shear_modulus_gpa": 51.812, "electronic_dielectric_constant": 3.557, "hse06_gap_between_levels_at_gamma_ev": 5.563, "failures": [], "structure_from_the_learned_potential": {"cubic_cell_side_angstrom": 10.623, "positions_angstrom": {"Al": [[1.096, 1.413, 9.289], [1.324, 6.087, 5.444], [7.176, 7.899, 6.664], [4.947, 1.444, 9.778], [7.834, 5.32, 2.734], [9.617, 0.581, 7.313], [5.866, 7.288, 3.124], [6.641, 10.169, 4.001], [5.116, 10.039, 1.593], [2.959, 10.355, 8.24], [9.529, 10.617, 3.021], [10.416, 4.375, 7.875]], "Hf": [[1.185, 4.29, 10.525], [2.967, 2.07, 1.775], [2.364, 6.875, 8.146], [9.04, 7.673, 3.93], [8.543, 0.924, 10.452], [0.477, 4.474, 2.836], [9.474, 6.647, 0.055], [3.831, 8.549, 5.489], [1.5, 9.235, 0.595], [4.414, 1.908, 5.291], [6.034, 0.126, 7.289], [6.263, 2.26, 2.685], [2.9, 3.402, 7.916], [4.22, 7.545, 0.228], [7.242, 3.053, 8.018], [3.867, 4.957, 2.923], [8.653, 2.789, 5.212], [0.984, 2.083, 5.017], [5.869, 5.284, 5.375]], "O": [[6.522, 8.871, 8.184], [4.499, 0.946, 0.778], [4.213, 1.377, 3.366], [10.15, 9.714, 6.642], [1.767, 10.309, 9.638], [3.166, 8.782, 7.513], [6.93, 3.758, 5.995], [2.352, 7.648, 10.164], [10.258, 5.362, 9.365], [2.479, 5.082, 9.21], [10.568, 7.308, 5.475], [6.35, 4.584, 8.921], [4.827, 6.99, 4.64], [4.553, 3.937, 4.555], [8.17, 5.08, 0.968], [4.584, 0.039, 8.782], [2.693, 6.943, 6.112], [7.792, 3.564, 3.436], [8.675, 3.077, 9.659], [0.861, 3.188, 8.703], [9.645, 1.348, 4.098], [2.636, 8.708, 3.957], [8.116, 9.751, 9.972], [6.536, 1.33, 4.579], [10.137, 3.391, 1.188], [5.417, 2.096, 7.096], [4.346, 4.827, 7.169], [0.614, 7.713, 8.057], [1.113, 5.134, 6.927], [7.597, 7.21, 2.484], [7.588, 2.452, 1.11], [0.412, 5.742, 1.153], [1.7, 2.184, 0.178], [2.434, 4.281, 1.572], [2.683, 2.781, 5.905], [8.284, 9.577, 3.76], [2.269, 1.314, 7.925], [6.668, 1.419, 9.311], [1.565, 2.66, 3.159], [1.945, 5.474, 3.89], [3.548, 9.131, 1.189], [7.654, 7.172, 9.975], [10.036, 0.838, 9.033], [4.545, 6.7, 9.04], [4.537, 6.608, 1.915], [10.398, 8.299, 0.489], [9.516, 5.807, 3.263], [0.099, 9.247, 3.32], [7.57, 6.984, 5.084], [10.357, 3.809, 4.664], [4.312, 10.602, 6.009], [6.158, 6.485, 7.071], [8.739, 7.664, 7.37], [9.6, 0.395, 1.352], [1.851, 0.049, 2.164], [5.812, 8.869, 0.2], [4.709, 3.403, 1.931], [6.438, 9.33, 5.745], [10.33, 1.925, 6.497], [8.938, 3.873, 7.151], [5.448, 9.049, 3.178], [1.669, 0.256, 4.835], [4.045, 2.856, 9.372], [7.931, 1.128, 7.015], [6.578, 0.334, 2.21], [6.129, 5.437, 3.311]], "Si": [[5.369, 5.604, 8.195], [8.641, 3.581, 0.578], [1.599, 9.882, 3.593], [10.183, 8.137, 6.926], [7.047, 8.622, 9.72]]}}, "structure_relaxed_by_dft": {"cubic_cell_side_angstrom": 10.621, "positions_angstrom": {"Al": [[1.098, 1.417, 9.275], [1.333, 6.083, 5.444], [7.163, 7.896, 6.662], [4.949, 1.452, 9.785], [7.834, 5.318, 2.722], [9.609, 0.586, 7.306], [5.857, 7.282, 3.116], [6.63, 10.169, 4.0], [5.115, 10.033, 1.591], [2.958, 10.354, 8.228], [9.516, 10.612, 3.036], [10.421, 4.371, 7.87]], "Hf": [[1.192, 4.287, 10.519], [2.957, 2.079, 1.767], [2.365, 6.875, 8.147], [9.037, 7.665, 3.929], [8.551, 0.919, 10.455], [0.482, 4.469, 2.83], [9.48, 6.642, 0.057], [3.844, 8.545, 5.489], [1.499, 9.247, 0.587], [4.426, 1.914, 5.284], [6.019, 0.12, 7.291], [6.246, 2.265, 2.678], [2.919, 3.401, 7.911], [4.207, 7.549, 0.234], [7.244, 3.046, 8.016], [3.875, 4.96, 2.935], [8.662, 2.803, 5.211], [1.001, 2.098, 5.033], [5.895, 5.287, 5.376]], "O": [[6.521, 8.872, 8.183], [4.507, 0.948, 0.788], [4.214, 1.385, 3.356], [10.164, 9.722, 6.632], [1.768, 10.317, 9.622], [3.181, 8.779, 7.515], [6.925, 3.741, 6.0], [2.344, 7.659, 10.157], [10.259, 5.356, 9.361], [2.487, 5.083, 9.204], [10.572, 7.305, 5.472], [6.352, 4.578, 8.919], [4.806, 6.96, 4.625], [4.589, 3.913, 4.536], [8.166, 5.076, 0.96], [4.577, 0.049, 8.785], [2.698, 6.945, 6.111], [7.79, 3.57, 3.43], [8.677, 3.071, 9.653], [0.868, 3.187, 8.698], [9.63, 1.346, 4.11], [2.637, 8.703, 3.961], [8.119, 9.743, 9.975], [6.518, 1.325, 4.577], [10.135, 3.394, 1.191], [5.402, 2.097, 7.102], [4.353, 4.828, 7.167], [0.608, 7.713, 8.059], [1.12, 5.133, 6.927], [7.598, 7.211, 2.481], [7.579, 2.446, 1.106], [0.416, 5.746, 1.15], [1.682, 2.177, 0.177], [2.425, 4.274, 1.581], [2.696, 2.8, 5.901], [8.275, 9.57, 3.779], [2.273, 1.319, 7.906], [6.668, 1.412, 9.315], [1.556, 2.65, 3.158], [1.952, 5.469, 3.891], [3.543, 9.137, 1.192], [7.653, 7.162, 9.966], [10.035, 0.842, 9.023], [4.546, 6.701, 9.048], [4.531, 6.606, 1.917], [10.395, 8.3, 0.502], [9.513, 5.801, 3.26], [0.093, 9.243, 3.337], [7.554, 6.966, 5.082], [10.368, 3.815, 4.663], [4.302, 10.603, 6.008], [6.153, 6.487, 7.073], [8.732, 7.68, 7.349], [9.605, 0.396, 1.363], [1.85, 0.052, 2.168], [5.805, 8.867, 0.2], [4.7, 3.411, 1.919], [6.409, 9.311, 5.741], [10.324, 1.932, 6.494], [8.938, 3.872, 7.146], [5.442, 9.042, 3.181], [1.678, 0.267, 4.834], [4.037, 2.862, 9.396], [7.92, 1.121, 7.017], [6.576, 0.33, 2.216], [6.133, 5.434, 3.305]], "Si": [[5.37, 5.605, 8.205], [8.637, 3.576, 0.576], [1.601, 9.879, 3.598], [10.187, 8.141, 6.918], [7.045, 8.615, 9.724]]}}, "run_times": ["melt and quench on the learned potential PET-MAD-S 1.6 (with VASP's single points, to correct its pressure), 6 runs (97 to 102 atoms): 6,352 to 9,138 s each on 4 vCPUs (AMD EPYC).", "r²SCAN+rVV10 relaxation in VASP, 6 runs (97 to 102 atoms): 208 to 1,040 s each on 16 vCPUs (AMD EPYC, Intel Xeon).", "r²SCAN response to a field in VASP, 4 runs (99 to 102 atoms): 1,426 to 2,015 s each on 16 vCPUs (AMD EPYC).", "r²SCAN+rVV10 force constants in VASP, 4 runs (99 to 102 atoms): 504 to 918 s each on 16 vCPUs (AMD EPYC).", "r²SCAN+rVV10 elastic constants in VASP, 6 runs (97 to 102 atoms): 820 to 1,168 s each on 16 vCPUs (AMD EPYC).", "HSE06 levels in VASP, 4 runs (99 to 102 atoms): 141 to 249 s each on 16 vCPUs (AMD EPYC, Intel Xeon).", "r²SCAN optical spectrum in VASP, 4 runs (99 to 102 atoms): 407 to 681 s each on 16 vCPUs (AMD EPYC)."]}